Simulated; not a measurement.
{"title": "Selective deposition: Mo(NtBu)₂(NMe₂)₂ [bis(tert-butylimido)bis(dimethylamido)molybdenum] on a layer of the inhibitor AcOH [acetic acid] on bare Mo(110)", "layer": {"each_molecule_binds_by": "AcOH → C₂H₃O* + O* + ½ H₂", "molecules_in_the_full_cell": 6, "molecules_per_nm2": 3.9, "note": "The layer is taken as given here, whether or not it would form and last at a process's temperature."}, "notation": "A star marks what is bound to the surface, and an inhibitor's group is written as its formula in square brackets.", "series": [{"series": "Selective deposition: Mo(NtBu)₂(NMe₂)₂ [bis(tert-butylimido)bis(dimethylamido)molybdenum] on a layer of AcOH [acetic acid] on each surface", "what_changes": "the surface"}, {"series": "Selective deposition: each precursor on a layer of AcOH [acetic acid] on bare Mo(110)", "what_changes": "the precursor"}, {"series": "Selective deposition: Mo(NtBu)₂(NMe₂)₂ [bis(tert-butylimido)bis(dimethylamido)molybdenum] on a layer of each inhibitor on bare Mo(110)", "what_changes": "the inhibitor"}], "method": {"slab": "The slab was cut from the bulk crystal, with 4 atomic layers. The lowest 2 are held at the bulk's places. Its pattern was then repeated in a wider cell. Learned potentials proposed the layer's packing. For this record DFT relaxed all but the 44 held atoms of the slab's 130 (Mo₈₈C₁₂H₁₈O₁₂), in a periodic cell of 12.96 by 13.34 Å at 117° (1.54 nm²) that is 30 Å high. Those atoms and that height are the full layer's.", "dft": "Plane-wave PAW DFT, with a cutoff of 540 eV (around which the plane waves fade out), a 2×2 mesh of k-points shifted from Γ by 0.5 and 0.5 of a step, Gaussian smearing of 0.2 eV and a dipole correction. Each gas is one molecule in a box, at the same cutoff. Structures were converged on r²SCAN+rVV10's own forces, to 0.05 eV/Å, or at worst 0.1, unless a doubt says otherwise, by our optimiser, in which a learned potential only chooses the next point. Each energy is then a single point with a search for lower electronic states, magnetic ones included. The values in optB88-vdW and rev-vdW-DF2 are such single points on r²SCAN+rVV10's structures, and not those methods' own minima or saddles.", "search": "The structures were proposed by the potential PET-MAD (PET-MAD-S 1.6, learned from r²SCAN without spin), with D3(BJ) added. For binding, the whole precursor was dropped on the layer from up to 32 starts, and the lowest were briefly annealed with the layer. A reaction's own start counts as bound too, unless the potential's way in to it has a hump that would hinder it. A lower start behind such a hump is noted, or listed as a reaction if it binds by over 1.8 eV. Each search's energies count from the lowest, in DFT, of a few forms of the layer alone, among them any lower one that it had itself made. These reactions were searched, unless a note says otherwise: the sort that is fastest on the clean face and up to two others, at the roomiest places that the layer leaves, and the likeliest of a few sorts of attack on the inhibitor. For each, the precursor was lowered into the layer from up to 32 starts, held with its bonds half made, and annealed. The lowest structures were climbed to saddles, or scanned along those bonds. Where the top was low, the precursor was also drawn back out by stages, to look for a higher point on its way in. DFT then converged the best path's top and its products, but didn't follow the path between them. A saddle has a negative curvature in DFT along the reacting bonds, and may have soft unstable motions besides. Where none was reached, the top is a structure that springs held, without the springs' energy, which can lie above or below the true saddle. Where the way in has a top too, the values are for the one whose free energy at 500 K is estimated to be higher, and each rate takes whichever is higher by its own method and temperature. A second learned potential also annealed some of the best structures, and its structure is used where DFT found that clearly lower. A lower pose or path, or another reaction altogether, may exist.", "states": "All of these are r²SCAN+rVV10's, unless a key names another method. An atom's number is its place in the cell, and a bonded neighbour is any atom within about 1.3 times the sum of the covalent radii, which at a saddle can be a mere contact. Energies count from the surface before the step, with any arriving gas far away. Atoms' moments are Hirshfeld's. The dipole is the whole cell's, and is positive where its positive end is on top. The room above a site is the mean distance to the inhibitors' nearest heavy atom from points 1.5, 3 and 4.5 Å above it, each counted up to 6 Å. Positions are those of the precursor and the atoms that hold it, with the vacuum along +z.", "rates": "Rates are by transition-state theory, from each named method's energies on r²SCAN+rVV10's structures, with a value for each temperature. The spread is the range of the methods' logarithms. rev-vdW-DF2 and optB88-vdW are close kin, so their agreement shows little. Gases are ideal, with their translation, rigid rotation, symmetry number and spin. Estimated vibrations come from a rule of ours, which turns a gas's rigid motions into soft vibrations and is fitted to calculated ones, so their prefactors are only typical ones. On 919 calculated states, most of them outside that fit, it misses the free energy's thermal part by 12% on average (about 13-fold in a rate at 280 °C), and by far more with bulky ligands, so it's shifted to match a like calculated state where there is one. For a bulky precursor that is bonded or reacting on an insulator's layer, that shift instead comes from fits of ours to how tightly its structure is held, made on about 4,000 calculated states. With each face left out in turn, they miss those states' thermal part by 5% on average (about threefold in a rate at 250 °C). They're less sure in the most crowded states, and at a top that is no saddle. On a conductor's layer the same fits are used, and are less sure, since they were made on insulators. They're corrected there by half of their mean miss on the clean face, for that precursor or else for others. Every site is taken to cover 0.2 nm², to match the calculated one, to ignore its neighbours and to trap each molecule that strikes it while it's empty. Desorption follows from that by detailed balance. “At once” marks a constant over kT/h, about 10¹³ s⁻¹, where this theory fails and no spread is given. A reaction's rate is how fast an unreacted site is converted for good, if that were its only reaction. A product can fall back until its by-product leaves, or until a further step uses it up, which is assumed to take a second. Only the time that a site spends unreacted is counted, so a rate can exceed that step's. The rate includes the wait for a molecule, so it can't exceed the collisions, and methods that all reach that limit may still differ on the barrier. Tunnelling, other conformers and a weakly bound molecule's free gliding are left out, so the spread isn't the whole error. These are single steps on an ideal face, and not rates of growth."}, "known_errors": ["This method's transition states missed our check against measurements: r²SCAN+rVV10 put 18 of 19, mostly of small molecules on silicon and metals, lower against the gas than experiments do, and was off by 0.38 eV on average (76% of their mean size, or 3.7 decades in a rate at 250 °C), and rev-vdW-DF2 by 0.30 eV (59%). A second check judged r²SCAN+rVV10's mean errors by pass marks that we fixed beforehand. Its measurements are mostly of small molecules, and its desorptions mostly of weakly bound ones, near 200 K. The 55 free-energy barriers to desorption from metals were 22% off, mostly too high, which passes, but is no better than guessing one value for all (rev-vdW-DF2 was 30% off, mostly too low, and misses). Without Au and Ag r²SCAN+rVV10's error is 32%, which would miss. The 31 on bare oxides and graphite were 18% off, which passes (rev-vdW-DF2 was 29% off, and misses). The 20 prefactors of desorption were 1.5 decades off, mostly too high, which only just passes, but is no better than guessing one value for all. The 16 free-energy barriers to a first reaction on metals were 26% off, mostly too low, which misses (rev-vdW-DF2 was 26% off, mostly too low, and misses). The 14 free-energy barriers to a layer's decomposition on metals were 51% off, mostly too high, which misses, and is no better than guessing one value for all (rev-vdW-DF2 was 50% off, and misses). The worst was four times too high, in a perfect layer that left its fragments no free site, and 3 more layers gave no value. The 10 chances that a precursor reacts at a collision were 4.2 decades off, too high in 8, which misses, and is no better than guessing one value for all (rev-vdW-DF2 was 4.0 decades off, too high in 8, and misses). About half of those references are our estimates from the dose that saturates a face, whereas the calculation is for its best site. The 12 chances that H₂ or CH₄ reacts at a collision with a metal were 1.6 decades off, too high in 12, which passes (rev-vdW-DF2 was 1.0 decades off, too high in 10, and passes). The 43 full layers' densities were 27% off, which misses. On metals the outcome was right for 42 of 43 molecules that react on heating, and 18 of 27 that leave whole, which misses. Another 5 of its slowest cases hadn't ended. No rate was checked for a precursor of Mo, Ru or Hf, on a native oxide, or for any precursor on a layer.", "The layer is one packing in a small periodic cell, on an ideal slab, and a missing molecule repeats in every cell. A real layer has a range of gaps, and boundaries and dirt, and can spread aside to make room. A co-reactant can also change it, as by hydrolysing a silane's remaining ligands. So these numbers don't say whether a real film grows. No barrier in a layer has been checked against a measurement.", "Forty cases on layers were searched again, from another seed and with twice the effort. In r²SCAN+rVV10, 76 bound states moved by 0.06 eV on average (5% of the binding), and three were lower by 0.2 to 0.9 eV. 126 reactions' tops moved by 0.15 eV (13% of their mean distance from the gas's level): 12 were lower by 0.2 to 1.3 eV, and 14 higher by 0.2 to 1.0. So the fastest rate at 250 °C moved over a hundredfold on 17 of 75 faces. Both searches share their potentials and their rules for sites, and can miss the same path.", "Outside the rates, energies are electronic ones, extrapolated to no smearing, with no zero-point, thermal or entropy terms and no spin–orbit coupling. They hold for this slab and coverage, and the slab's size wasn't varied for this case.", "These are calculated steps on ideal slabs, and no forecast of whether or where a film grows, even where the methods agree. A rule that we built on such steps called 22 of 50 published cases of selective deposition rightly (44%), where always saying “no selectivity” gets 25."], "on_the_full_layer": {"the_layer_alone": {"room_above_the_roomiest_site_Å": 2.6, "work_function_eV": 3.94, "dipole_e_Å": 0.75}, "binding": {"value": {"quantity": "adsorption energy of the whole precursor, which is negative where it binds", "eV": {"r²SCAN+rVV10": -1.02, "optB88-vdW": -1.21, "rev-vdW-DF2": -0.83}, "agreement": "The slab's 3 methods with dispersion agree on the sign, and span 0.38 eV, or 37% of r²SCAN+rVV10's value."}, "held_by": "no bond or hydrogen bond, going by distances", "shortest_distances_Å": {"its N to an inhibitor's H": 2.47}, "height_of_its_Mo_above_the_undisturbed_layer's_highest_heavy_atom_Å": 3.0, "bader_charge_of_the_bound_molecule_e": 0.03}, "reactions": [{"sort": "scission of its Mo–NtBu bond", "equation": "Mo(NtBu)₂(NMe₂)₂ → Mo(NtBu)(NMe₂)₂* + NtBu*", "outcome": "DFT converged a saddle.", "doubts": ["Some of these results are doubtful; see the notes after them."], "values": [{"quantity": "energy of the saddle, from the layer and the gas apart", "eV": {"r²SCAN+rVV10": 0.49, "optB88-vdW": 0.46, "rev-vdW-DF2": 0.91}, "agreement": "The slab's 3 methods with dispersion agree on the sign, and span 0.45 eV, or 92% of r²SCAN+rVV10's value."}, {"quantity": "barrier, from the bound precursor to the saddle", "eV": {"r²SCAN+rVV10": 1.51, "optB88-vdW": 1.68, "rev-vdW-DF2": 1.74}, "agreement": "The slab's 3 methods with dispersion span 0.23 eV, or 15% of r²SCAN+rVV10's value."}, {"quantity": "that top less the same reaction's on the clean face, each from its own reactants apart, in its own cell and at its own best site, which needn't be the same one", "eV": {"r²SCAN+rVV10": 5.32, "optB88-vdW": 4.68, "rev-vdW-DF2": 5.11}, "agreement": "The slab's 3 methods with dispersion agree on the sign, and span 0.64 eV, or 12% of r²SCAN+rVV10's value."}, {"quantity": "reaction energy with all the products on the surface, from the layer and the gas apart", "eV": {"r²SCAN+rVV10": -0.96, "optB88-vdW": -0.95, "rev-vdW-DF2": -0.45}, "agreement": "The slab's 3 methods with dispersion agree on the sign, and span 0.51 eV, or 53% of r²SCAN+rVV10's value."}], "states": [{"state": "the reaction's top", "energy_eV": 0.49, "lengths_Å": {"Mo131–N136": 2.73, "N136–Mo67": 2.43}, "height_of_its_Mo_above_the_undisturbed_layer's_highest_heavy_atom_Å": 0.2, "bonded_neighbours_Å": {"Mo67": "O116 2.13, O98 2.20, N136 2.43, 11 Mo at 2.56 to 3.29", "Mo131": "N150 1.76, N161 1.95, N170 1.97, O116 2.17, O98 2.25, Mo67 3.22", "N136": "C133 1.52, Mo75 2.03, Mo67 2.43"}, "bader_charges_e": {"Mo67": 0.66, "Mo131": 2.25, "N136": -1.21}, "moments_muB": {"cell": 0.36, "Mo67": -0.01, "Mo131": 0.35, "N136": -0.03}, "work_function_eV": 3.15, "dipole_e_Å": 1.42}, {"state": "the products on the surface", "energy_eV": -0.96, "lengths_Å": {"Mo131–N136": 4.48, "N136–Mo67": 2.17}, "height_of_its_Mo_above_the_undisturbed_layer's_highest_heavy_atom_Å": 0.4, "bonded_neighbours_Å": {"Mo67": "O116 2.12, O98 2.24, N136 2.17, 10 Mo at 2.74 to 3.29", "Mo131": "N150 1.74, N161 1.95, N170 1.97, O98 2.34, O116 2.52", "N136": "C133 1.50, Mo75 2.04, Mo84 2.12, Mo67 2.17"}, "bader_charges_e": {"Mo67": 0.81, "Mo131": 2.13, "N136": -1.25}, "moments_muB": {"cell": 0.91, "Mo67": 0.01, "Mo131": 0.71, "N136": 0.0}, "work_function_eV": 3.32, "dipole_e_Å": 1.28}], "positions_Å": {"the reaction's top": "Mo67 6.11 6.42 12.90; Mo75 5.67 3.89 12.81; O98 6.73 7.87 14.44; O116 4.40 7.11 13.98; Mo131 5.29 7.03 15.95; C132 7.80 4.33 16.33; C133 6.46 3.86 15.77; C134 5.40 3.76 16.88; C135 6.66 2.40 15.36; N136 5.94 4.73 14.64; H137 8.02 3.78 17.25; H138 7.79 5.39 16.55; H139 8.60 4.13 15.63; H140 5.15 4.72 17.32; H141 4.50 3.31 16.48; H142 5.78 3.11 17.67; H143 7.59 2.25 14.83; H144 5.78 2.05 14.79; H145 6.72 1.77 16.25; C146 6.30 8.15 19.49; C147 6.89 6.97 18.70; C148 8.42 7.10 18.72; C149 6.51 5.67 19.42; N150 6.35 6.96 17.36; H151 6.67 9.10 19.11; H152 5.21 8.15 19.44; H153 6.61 8.06 20.53; H154 8.77 7.04 19.75; H155 8.90 6.29 18.16; H156 8.74 8.05 18.30; H157 5.42 5.55 19.45; H158 6.88 5.70 20.44; H159 6.94 4.80 18.92; C160 5.48 9.94 16.84; N161 4.68 8.83 16.37; C162 3.33 9.26 16.13; H163 5.03 10.38 17.74; H164 6.49 9.62 17.07; H165 5.51 10.72 16.07; H166 2.85 9.49 17.09; H167 2.76 8.48 15.62; H168 3.30 10.16 15.52; C169 2.80 5.23 16.13; N170 3.61 6.30 16.68; C171 3.10 6.68 17.97; H172 1.80 5.60 15.87; H173 2.70 4.42 16.86; H174 3.26 4.81 15.23; H175 3.56 7.59 18.33; H176 3.28 5.88 18.71; H177 2.01 6.83 17.92"}, "notes_on_the_results": {"doubts": ["Its saddle wasn't followed down to the reactants and the products.", "The search moved inhibitors by up to 3.2 Å across the face, and the energies include that. No barrier to those moves was calculated, so the layer may block more than this shows."]}}, {"sort": "scission of its Mo–NMe₂ bond", "equation": "Mo(NtBu)₂(NMe₂)₂ → Mo(NtBu)₂(NMe₂)* + NMe₂*"}, {"sort": "an attack at the O that anchors the inhibitor, with a ligand going to the face's Mo", "equation": "[O]* + Mo(NtBu)₂(NMe₂)₂ → NMe₂* + [O]Mo(NtBu)₂(NMe₂)", "outcome": "Its products lie above any top that was found, so it rises to them.", "doubts": ["What leaves is a radical, with one unpaired electron.", "Some of these results are doubtful; see the notes after them."], "values": [{"quantity": "reaction energy with its last product in the gas, from the layer and the gas apart", "eV": {"r²SCAN+rVV10": 2.41, "optB88-vdW": 2.35, "rev-vdW-DF2": 2.43}, "agreement": "The slab's 3 methods with dispersion agree on the sign, and span 0.08 eV, or 3% of r²SCAN+rVV10's value."}], "states": [{"state": "the surface without what leaves", "energy_eV": 2.41, "lengths_Å": {"N161–Mo70": 2.16}, "bonded_neighbours_Å": {"Mo70": "O123 2.08, N161 2.16, 10 Mo at 2.59 to 3.20", "N161": "C160 1.46, C162 1.46, Mo70 2.16, Mo67 2.22"}, "bader_charges_e": {"Mo70": 0.61, "N161": -1.17}, "work_function_eV": 3.68, "dipole_e_Å": 0.97}], "notes_on_the_results": {"doubts": ["The surface without what leaves was built afresh from the undisturbed layer, which gave a lower form than the search's own. No path to that form was searched.", "In the learned potential its products didn't keep the equation's bonds while they lay together on the surface, so only their energy apart is given."]}}], "not_searched": ["The clean face's reaction Mo(NtBu)₂(NMe₂)₂ → C₁₂H₂₉MoN₄* + H*, by C–H scission wasn't searched here."], "rates": {"celsius": [150, 250, 350], "gas_pressure_Pa": 10, "log10_collisions_with_a_site_per_second": [4.2, 4.1, 4.1], "the_whole_molecule": {"vibrations": "estimated", "entropy_of_adsorption_J_per_mol_K_at_250_C_and_1_bar": -226, "desorption": {"log10_prefactor_per_second_at_250_C": 19.7, "arrhenius_activation_energy_eV_at_250_C": {"r²SCAN+rVV10": 0.91, "rev-vdW-DF2": 0.71, "optB88-vdW": 1.1}, "log10_rate_constant_per_second": {"r²SCAN+rVV10": [8.9, 11.0, 12.4], "rev-vdW-DF2": [11.2, 12.8, "at once"], "optB88-vdW": [6.6, 9.1, 10.8], "spread": [4.6, 3.7, null]}}, "log10_share_of_sites_taken_if_it_did_not_react": {"r²SCAN+rVV10": [-4.8, -6.9, -8.3], "rev-vdW-DF2": [-7.0, -8.7, -9.9], "optB88-vdW": [-2.4, -5.0, -6.7], "spread": [4.6, 3.7, 3.2]}}, "reactions": [{"equation": "Mo(NtBu)₂(NMe₂)₂ → Mo(NtBu)(NMe₂)₂* + NtBu*", "note": "By r²SCAN+rVV10 at 350 °C its product mostly falls back, so its rate rests on the assumed further step, and would be higher if that is quicker.", "vibrations": "estimated", "over_its_transition_state_from_the_bound_molecule": {"log10_prefactor_per_second_at_250_C": 7.5, "arrhenius_activation_energy_eV_at_250_C": {"r²SCAN+rVV10": 1.38, "rev-vdW-DF2": 1.61, "optB88-vdW": 1.55}, "log10_rate_constant_per_second": {"r²SCAN+rVV10": [-8.9, -5.8, -3.6], "rev-vdW-DF2": [-11.7, -8.0, -5.5], "optB88-vdW": [-11.0, -7.4, -5.0], "spread": [2.8, 2.2, 1.9]}}, "log10_reverse_rate_constant_per_second": {"r²SCAN+rVV10": [-5.4, -1.9, 0.5], "rev-vdW-DF2": [-4.3, -1.1, 1.2], "optB88-vdW": [-5.0, -1.6, 0.7], "spread": [1.1, 0.8, 0.7]}, "log10_rate_of_first_reaching_its_product_per_site_per_second": {"r²SCAN+rVV10": [-13.7, -12.7, -12.0], "rev-vdW-DF2": [-18.7, -16.7, -15.4], "optB88-vdW": [-13.4, -12.4, -11.7], "spread": [5.3, 4.3, 3.7]}, "log10_rate_per_site_per_second_if_it_were_the_only_reaction": {"r²SCAN+rVV10": [-13.7, -12.7, -12.5], "rev-vdW-DF2": [-18.7, -16.8, -16.6], "optB88-vdW": [-13.4, -12.4, -12.5], "spread": [5.3, 4.4, 4.1]}}, {"equation": "Mo(NtBu)₂(NMe₂)₂ → Mo(NtBu)₂(NMe₂)* + NMe₂*"}, {"equation": "[O]* + Mo(NtBu)₂(NMe₂)₂ → NMe₂* + [O]Mo(NtBu)₂(NMe₂), where the inhibitor's group is in square brackets", "note": "Its energy rises all the way to its products, with no transition state.", "vibrations": "estimated", "log10_rate_per_site_per_second_if_it_were_the_only_reaction": {"r²SCAN+rVV10": [-26.1, -20.7, -17.0], "rev-vdW-DF2": [-26.4, -20.9, -17.2], "optB88-vdW": [-25.4, -20.1, -16.5], "spread": [1.0, 0.8, 0.7]}}]}}, "on_the_layer_with_one_molecule_missing": {"the_layer_alone": {"room_above_the_roomiest_site_Å": 2.7, "work_function_eV": 4.01, "dipole_e_Å": 0.69}, "reactions": [{"sort": "scission of its Mo–NtBu bond", "equation": "Mo(NtBu)₂(NMe₂)₂ → Mo(NtBu)(NMe₂)₂* + NtBu*"}], "not_searched": ["No further reaction was searched, since in the learned potential the precursor reacts freely with the face itself."], "rates": {"celsius": [150, 250, 350], "gas_pressure_Pa": 10, "log10_collisions_with_a_site_per_second": [4.2, 4.1, 4.1], "the_whole_molecule": {"vibrations": "estimated", "entropy_of_adsorption_J_per_mol_K_at_250_C_and_1_bar": -226, "log10_share_of_sites_taken_if_it_did_not_react": {"r²SCAN+rVV10": [-1.5, -4.3, -6.1], "rev-vdW-DF2": [-4.2, -6.5, -8.0], "optB88-vdW": [-0.2, -2.8, -4.9], "spread": [4.0, 3.7, 3.1]}}, "reactions": [{"equation": "Mo(NtBu)₂(NMe₂)₂ → Mo(NtBu)(NMe₂)₂* + NtBu*"}]}}, "run_times": ["annealing of the layer with the learned potential PET-MAD and D3(BJ), 2 runs (123 to 130 atoms): 388 to 445 s each on 16 vCPUs (AMD EPYC).", "search for the precursor's poses on the layer with the learned potential PET-MAD and D3(BJ), 2 runs (170 to 177 atoms): 1,022 to 1,465 s each on 16 vCPUs (AMD EPYC).", "search for the precursor's reaction in the layer with the learned potential PET-MAD and D3(BJ), 4 runs (170 to 177 atoms): 3,797 to 5,485 s each on 16 vCPUs (AMD EPYC).", "r²SCAN+rVV10 relaxation of a molecule in the DFT code, with the learned potential PET-MAD choosing the steps, 2 runs (39 to 47 atoms): 57 to 778 s each on 16 vCPUs (AMD EPYC).", "r²SCAN+rVV10 single point of a molecule in the DFT code, with a search for lower electronic states, 2 runs (39 to 47 atoms): 56 to 247 s each on 16 vCPUs (AMD EPYC, Intel Xeon).", "r²SCAN+rVV10 relaxation, with the learned potential PET-MAD choosing the steps, 16 runs (123 to 177 atoms): 78 to 3,391 s each on 16 vCPUs (AMD EPYC, Intel Xeon).", "anneals by molecular dynamics, and relaxations with a learned potential, and not DFT, 8 runs (170 to 177 atoms): 147 to 246 s each on one shared H100.", "r²SCAN+rVV10 single point, with a search for lower electronic states, 13 runs (123 to 177 atoms): 1,601 to 6,693 s each on 16 vCPUs (AMD EPYC, Intel Xeon).", "r²SCAN+rVV10 search for a saddle in the DFT code, with the learned potential PET-MAD choosing the steps, 5 runs (170 to 177 atoms): 1,571 to 7,122 s each on 16 vCPUs (AMD EPYC, Intel Xeon).", "r²SCAN+rVV10 relaxation, with the learned potential PET-MAD choosing the steps, 2 runs (170 to 177 atoms): 776 to 2,936 s each on 32 vCPUs (AMD EPYC, Intel Xeon).", "r²SCAN+rVV10 single point, with a search for lower electronic states, 3 runs (170 to 177 atoms): 476 to 943 s each on 32 vCPUs (AMD EPYC, Intel Xeon).", "r²SCAN+rVV10 held relaxation, with the learned potential PET-MAD choosing the steps, 2 runs (177 atoms): 918 to 1,425 s each on 16 vCPUs (Intel Xeon).", "rev-vdW-DF2 single point, with a search for lower electronic states, 9 runs (123 to 177 atoms): 547 to 2,103 s each on 16 vCPUs (AMD EPYC, Intel Xeon).", "optB88-vdW single point, with a search for lower electronic states, 9 runs (123 to 177 atoms): 768 to 2,674 s each on 16 vCPUs (AMD EPYC, Intel Xeon).", "rev-vdW-DF2 single point of a molecule in the DFT code, with a search for lower electronic states, 2 runs (39 to 47 atoms): 29 to 61 s each on 16 vCPUs (AMD EPYC).", "optB88-vdW single point of a molecule in the DFT code, with a search for lower electronic states, 2 runs (39 to 47 atoms): 32 to 163 s each on 16 vCPUs (AMD EPYC, Intel Xeon).", "rev-vdW-DF2 single point, with a search for lower electronic states, 4 runs (170 to 177 atoms): 294 to 490 s each on 32 vCPUs (AMD EPYC).", "optB88-vdW single point, with a search for lower electronic states, 4 runs (170 to 177 atoms): 425 to 1,642 s each on 32 vCPUs (AMD EPYC, Intel Xeon).", "r²SCAN+rVV10 search for a saddle in the DFT code, with the learned potential PET-MAD choosing the steps (170 atoms): 910 s on 32 vCPUs (AMD EPYC)."]}